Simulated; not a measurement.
{"property": "migration barrier, by several methods", "host": "InGaZnO4", "host_structure": "ordered crystalline", "defect": "interstitial Ag", "charge": 1, "unpaired_electrons": 0, "definition": "The highest point of the lowest path that was found on which the guest can travel without end in at least one direction, counted from the defect's lowest form (a form is a relaxed local minimum), at a fixed charge and spin. As for diffusion in equilibrium, the path needn't pass through that form, though a guest that starts there has to get out of it first. The guest may take a host atom's site while that atom stays beside it (within 3.3 Å for the lowest form, unless the path has a lower one, and about 4.6 Å on the way, or 0.3 Å more in the larger cell). It leaves out the energy to form the defect, and any trapping at others. That path is r²SCAN's, for travel along [0 1 0]. A rough first look in r²SCAN tried the charges +2, +1 and 0, and set aside 0, for which it had no lowest form that held its carriers. This one was taken as the lowest of the rest over part of the gap. It needn't be the stable one at a given Fermi level.", "in_every_method": "The structures are r²SCAN's, in fixed supercells on the host's r²SCAN lattice, and the other methods' values are at those. A method shares the doubts of those that it builds on. There is no zero-point, thermal or spin–orbit term, and the two functionals have no added dispersion term. The values are for supercells with no spin polarisation, and a state with opposite moments on two parts of the defect can be lower. A charged cell has a uniform background, and no correction, which would nearly cancel in a barrier.", "check_against_measurements": "The only measured barriers of interstitials in oxides were of H, Li and He in TiO₂, SnO₂ and In₂O₃. The methods agreed far better with each other than with those. The search can miss a lower form or path, which no later method would mend, and a measured barrier can include trapping or be along a harder direction.", "methods": [{"method": "r²SCAN", "program": "dft", "how": "Plane-wave PAW DFT, on the host's r²SCAN lattice, with the supercell fixed and all atoms free. Forms were relaxed from many starts and joined by climbing-image elastic bands, in r²SCAN at 420 eV, in 84 sites with one mean-value k-point. The search then went on from its low forms and hops in 252 sites with one mean-value k-point. In all it took 132 relaxations and 114 bands in r²SCAN. r²SCAN's barrier is from single points on the deciding structures, at 520 eV with 2×2×2 k-points. Those runs were made earlier, and aren't among the times below.", "known_error": "It missed 5 measured barriers in oxides by 0.42 eV on average (at worst 1.16 too low).", "barrier_eV": 0.38}, {"method": "HSE06", "program": "dft", "how": "r²SCAN's value, plus the change from r²SCAN to HSE06 in self-consistent single points, in 84 sites at 520 eV with one mean-value k-point.", "known_error": "It missed 5 measured barriers in oxides by 0.44 eV on average (at worst 1.17 too low).", "barrier_eV": 0.37}, {"method": "RPA+ on r²SCAN's orbitals", "program": "dft", "how": "r²SCAN's value, plus the change from r²SCAN to exact exchange with random-phase correlation and a local short-range correction, evaluated once on r²SCAN's orbitals. That is for the whole cell of 84 sites at 500 eV, without the cores' correlation, at the one k-point (½, ½, 0).", "known_error": "It missed 5 measured barriers in oxides by 0.47 eV on average (at worst 1.16 too low). Another k-point moved its change by up to 0.24 eV in a test with a small gap, and by 0.03 or less in four others.", "barrier_eV": 0.34, "each_run_with_its_scf": ["20.2 minutes on 32 vCPUs, with 24 GiB", "23.3 minutes on 32 vCPUs, with 24 GiB"]}, {"method": "RPA+ on HSE06's orbitals", "program": "dft", "how": "HSE06's value, plus the change from HSE06 to exact exchange with random-phase correlation and a local short-range correction, evaluated once on HSE06's orbitals. That is for the whole cell of 84 sites at 500 eV, without the cores' correlation, at the one k-point (½, ½, 0).", "known_error": "It missed 5 measured barriers in oxides by 0.47 eV on average (at worst 1.16 too low). Other k-points moved its change by up to 0.05 eV in five hops in Si and Ge.", "barrier_eV": 0.36, "each_run_with_its_scf": ["27.3 minutes on 32 vCPUs, with 37 GiB", "30.6 minutes on 32 vCPUs, with 37 GiB"]}, {"method": "CCSD(T) embedded in RPA+", "program": "dft", "how": "The value in RPA+ on HSE06's orbitals, plus the change when coupled cluster with singles, doubles and perturbative triples replaces it for a region around the defect, in the same cell and at the same k-point. It keeps about 8 to 11 virtual natural orbitals for each occupied one, with an MP2 correction for more. The rest of the crystal stays in RPA+.", "known_error": "It missed 5 measured barriers in oxides by 0.46 eV on average (at worst 1.13 too low). A larger region or more virtual orbitals moved it by up to 0.03 eV in five simple closed-shell hops.", "why_null": "It wasn't run, since a region of whole shells, with all the nearest neighbours of the atoms that change, would have over about 48 occupied orbitals, the limit that was set for these machines' memory.", "barrier_eV": null}], "structures": {"about": "r²SCAN's places in the smaller cell, in Å, of the atoms near the change, at the minimum and then at the saddle, where like atoms are paired by nearness. The saddle needn't lie beside the minimum, so the arrows needn't show a single hop, and an atom's periodic image may be nearer to the guest than the place that is shown.", "unit_cell_ang": [[5.758, 0.0, 0.0], [0.0, 3.296, 0.0], [-2.003, 0.0, 8.598]], "supercell_ang": [[3.755, 0.0, 8.598], [-5.758, 9.887, 0.0], [-5.758, -9.887, 0.0]], "atoms": ["Ag 0.00 0.00 0.00 → -0.94 1.64 0.42", "In -0.13 0.00 -2.42 → -0.01 -0.05 -1.53", "O -1.16 -1.78 -2.42 → -1.12 -1.65 -2.34", "O -1.16 1.78 -2.42 → -1.10 1.65 -2.29", "O 1.95 0.00 -2.54 → 1.90 -0.02 -2.50", "O -0.02 0.00 -4.51 → -0.03 -0.01 -4.62", "O 0.99 -1.92 -0.20 → 0.86 -1.61 -0.34", "O 1.00 1.92 -0.20 → 1.06 1.65 -0.38", "O -0.27 0.00 2.18 → -0.22 -0.01 2.09", "O -2.26 0.00 -0.10 → -2.26 -0.08 -0.12", "O -2.05 3.28 -0.18 → -2.25 3.38 -0.12", "Zn 0.84 1.76 1.80 → 0.98 1.65 1.91", "O -0.24 3.35 2.08 → -0.22 3.31 2.09", "Ga -2.17 0.00 1.87 → -2.16 -0.10 1.88", "Ga -2.08 3.31 1.76 → -2.15 3.39 1.88", "O -3.01 1.68 2.00 → -3.00 1.65 2.04", "Zn 0.84 -1.77 1.80 → 0.80 -1.64 1.64", "In -0.12 3.34 -1.30 → -0.01 3.34 -1.52", "In -3.01 1.65 -1.27 → -3.08 1.65 -1.38", "Zn -1.11 -1.78 -4.47 → -1.07 -1.64 -4.33", "Zn -1.11 1.78 -4.47 → -1.01 1.65 -4.30", "Ga 1.90 0.00 -4.55 → 1.84 -0.01 -4.45", "In 2.76 -1.69 -1.35 → 2.78 -1.66 -1.32", "In -0.12 -3.34 -1.30 → -0.13 -3.29 -1.31"]}, "run_times": ["r²SCAN single point, in the DFT code, 2 runs (85 atoms): 10 to 14 s each on 16 vCPUs (AMD EPYC).", "HSE06 single point, in the DFT code, 2 runs (85 atoms): 43 to 46 s each on 16 vCPUs (AMD EPYC).", "RPA+ single point on r²SCAN's orbitals, in the DFT code, 2 runs (85 atoms): 1,215 to 1,402 s each on 32 vCPUs (AMD EPYC).", "RPA+ single point on HSE06's orbitals, in the DFT code, 2 runs (85 atoms): 1,642 to 1,836 s each on 32 vCPUs (AMD EPYC)."]}